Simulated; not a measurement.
{"formula": "Ba2PdSe", "space_group": "Cmcm", "property": "Bader charges", "method": {"name": "r²SCAN+rVV10, with Bader's analysis of the density", "program": "our DFT code", "known_error": "In our tests on over 100 crystals, our DFT code's and VASP's mean charges of an element differed by 0.01 e in the median, and by about 0.3 e at most, in perchlorates, where our DFT code's match a calculation with all the electrons."}, "notes": ["Sites are numbered by element in the order of the structure's list, and are given only where an element's atoms differ by 0.05 e or more.", "A Bader charge is not an oxidation state: in a salt it's usually smaller, and in an alloy it also counts how the atoms share the space.", "Our own script averages the atoms' charges, and gives any maximum of the density on a bond between two like atoms of a non-metal or metalloid to those atoms.", "Electrons between the atoms, as in an electride, count as an atom's unless the density has a maximum there."], "caution": "The crystal's structure or ground state is in some doubt; see the notes after the results.", "values": {"mean_charges_e": {"Ba": 1.3, "Pd": -1.18, "Se": -1.43}, "charges_of_unlike_sites_e": {"Ba1": 1.21, "Ba2": 1.4}, "mean_basin_volumes_Å3": {"Ba": 29.0, "Pd": 34.7, "Se": 41.4}}, "structure": {"cell": {"a": 4.511, "b": 25.43, "c": 4.677}, "sites": [["Ba", "4c", 0, 0.0613, 0.25], ["Ba", "4c", 0, 0.3179, 0.25], ["Pd", "4c", 0, 0.466, 0.25], ["Se", "4c", 0, 0.1886, 0.25]], "relaxed_in": "r²SCAN+rVV10", "starting_structure": "a calculated one from the Alexandria database"}, "ground_state": {"method": "r²SCAN+rVV10", "program": "our DFT code", "energy_above_hull_meV_per_atom": 54, "magnetic_order": "none"}, "notes_on_the_results": {"notes": ["The remaining notes are on the crystal's structure and ground state.", "The ground state's bands, in r²SCAN+rVV10, touch or overlap only slightly, and that functional can close a real gap."]}, "run_times": {"this_property": ["Our DFT code, r²SCAN+rVV10 single point with Bader charges (8 atoms, 432 k-points): 21 s on 16 vCPUs (AMD EPYC)."]}}